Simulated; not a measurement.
{"formula": "Cd2MnS3", "space_group": "Cm", "property": "refractive index and optical absorption", "method": {"name": "r²SCAN by independent particles, moved to HSE06's gap, without excitons, local fields, phonons or spin–orbit coupling", "program": "dft", "known_error": "We have no test on magnets, and in our tests on 54 other crystals with direct gaps over 1.2 eV, it missed the refractive index measured below the gap by 3% on average."}, "notes": ["In a magnet one shift for all transitions is crude, and those within an ion's own shell, which colour many such crystals, are missing. Its magnetic order, with its orbitals, has less symmetry than the given structure, and so adds to any difference between polarisations. Domains, or warmth, would average that part out.", "The onsets share the error of HSE06's gap. In our tests on eight chalcogenides of divalent manganese, HSE06 missed the measured gap by 0.3 eV on average, and was about 1 eV too narrow in the one oxide.", "The remaining notes are on the crystal's structure and ground state.", "A non-collinear magnetic order, of which none was calculated, may be lower.", "r²SCAN can choose the wrong magnetic order, or give one to a crystal that really has none."], "caution": "The crystal's structure or ground state is in some doubt; see the notes after the results.", "structure": {"cell": {"a": 15.1, "b": 4.083, "c": 9.72, "beta": 105.23}, "sites": [["Cd", "2a", 0, 0, 0], ["Cd", "2a", 0.0569, 0, 0.6052], ["Cd", "2a", 0.3316, 0, 0.6628], ["Cd", "2a", 0.6688, 0, 0.3255], ["Mn", "2a", 0.3885, 0, 0.2676], ["Mn", "2a", 0.7253, 0, 0.9408], ["S", "2a", 0.209, 0, 0.7996], ["S", "2a", 0.2699, 0, 0.3942], ["S", "2a", 0.537, 0, 0.4432], ["S", "2a", 0.6023, 0, 0.0582], ["S", "2a", 0.871, 0, 0.1257], ["S", "2a", 0.9308, 0, 0.7335]], "relaxed_in": "r²SCAN", "starting_structure": "a calculated one from the Materials Project"}, "values": {"refractive_index_at_long_wavelengths": 2.26, "electronic_permittivity": 5.13, "refractive_index_at_589_nm": 2.4, "refractive_index_at_589_nm_by_polarisation": {"at 50° from c": 2.38, "at 30° from b": 2.39, "at 29° from a": 2.41}, "birefringence_at_long_wavelengths": 0.024, "birefringence_at_589_nm": 0.029, "abbe_number": null, "onset_of_direct_absorption_at_1_per_μm_eV": 2.65, "onset_above_band_gap_eV": 0.06, "onset_of_direct_absorption_at_10_per_μm_eV": 3.73, "direct_absorption_at_589_nm_per_μm": 0, "efficiency_of_an_ideal_solar_cell_0.5_μm_thick_by_direct_absorption_percent": 9.4}, "ground_state": {"method": "r²SCAN", "program": "dft", "energy_above_hull_meV_per_atom": 13, "magnetic_order": "antiferromagnetic"}, "notes_on_the_results": {"notes": ["Every transition is moved up by 0.72 eV, which makes the least direct gap 2.59 eV, as in HSE06. That is also its band gap.", "The transition across r²SCAN's least direct gap is allowed: its Kane energy 2|p|²/m is 1.47 eV, as a mean over polarisations. Another strong transition lies only 0.05 eV higher, and isn't counted.", "Some polarisation reaches 1 per μm at 2.61 eV, and at 2.79 eV all of them do, a spread of 0.18 eV. The first polarisation lies at 45° from a and the last at 24° from b, 89° apart.", "Up to 10 eV, the mean ε₂, smoothed by 0.1 eV, has a peak of 6.3 at 8.7 eV.", "The mean index rises by 0.1469 from 656 to 486 nm, for an Abbe number of 9.5, which doesn't count, since the crystal absorbs at or near those wavelengths.", "Sunlight (AM1.5G) offers 5.1 mA/cm² above the band gap of 2.59 eV, of which a film 500 nm thick on a mirror, with no reflection at its front, absorbs 4.4. With only the radiative loss of a perfect absorber with that gap, a film's efficiency would be 9.4%.", "The remaining notes are on the crystal's structure and ground state.", "In its magnetic order, a distortion shifts atoms by up to 0.02 Å, which is averaged out in the structure that is given.", "Without a U, the gap in r²SCAN of a compound with moments on an open d shell can be several times too narrow."]}, "run_times": {"this_property": ["HSE06 single point with band energies (24 atoms, 18 k-points, bands at 6 k-points, spin-polarised): 2.1 min on 32 vCPUs (AMD EPYC).", "r²SCAN single point with independent-particle optics (24 atoms, 96 k-points, 272 bands, k·p interpolation between the k-points, spin-polarised): 10 min on 16 vCPUs (Intel Xeon).", "r²SCAN single point with independent-particle optics (24 atoms, 96 k-points, 1 k-point for the optics, 61 empty bands, spin-polarised): 3.2 min on 16 vCPUs (Intel Xeon).", "Together these used 4.7 vCPU-hours."]}}